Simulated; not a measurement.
{"formula": "BaAu3Ga4", "space_group": "P4/mmm", "property": "Bader charges", "method": {"name": "r²SCAN, with Bader's analysis of the density", "program": "our DFT code", "known_error": "In our tests on over 100 crystals, our DFT code's and VASP's mean charges of an element differed by 0.01 e in the median, and by about 0.3 e at most, in perchlorates, where our DFT code's match a calculation with all the electrons."}, "notes": ["Sites are numbered by element in the order of the structure's list, and are given only where an element's atoms differ by 0.05 e or more.", "A Bader charge is not an oxidation state: in a salt it's usually smaller, and in an alloy it also counts how the atoms share the space.", "Our own script averages the atoms' charges, and gives any maximum of the density on a bond between two like atoms of a non-metal or metalloid to those atoms.", "Electrons between the atoms, as in an electride, count as an atom's unless the density has a maximum there.", "The values leave out spin–orbit coupling."], "structure": {"cell": {"a": 4.516, "c": 8.448}, "sites": [["Ba", "1a", 0, 0, 0], ["Au", "1b", 0, 0, 0.5], ["Au", "2h", 0.5, 0.5, 0.1716], ["Ga", "4i", 0, 0.5, 0.3328]], "relaxed_in": "r²SCAN", "starting_structure": "a calculated one from the Alexandria database"}, "values": {"mean_charges_e": {"Ba": 1.33, "Au": -1.03, "Ga": 0.44}, "charges_of_unlike_sites_e": {"Au1": -1.12, "Au2": -0.99}, "mean_basin_volumes_Å3": {"Ba": 25.7, "Au": 26.4, "Ga": 16.8}}, "ground_state": {"method": "r²SCAN", "program": "our DFT code", "energy_above_hull_meV_per_atom": 0, "magnetic_order": "none"}, "run_times": {"this_property": ["Our DFT code, r²SCAN single point with Bader charges (8 atoms, 512 k-points): 24 s on 4 vCPUs (AMD EPYC)."]}}